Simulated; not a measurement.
{"formula": "Sr2BiFeO6", "space_group": "P2_1/c", "property": "orbital make-up of the electronic states", "method": {"name": "r²SCAN+U (U = 2.5 eV on Fe), with Löwdin's projections of the states", "program": "our DFT code", "known_error": "In our tests on eleven compounds of Cr to Ni, VASP's U, which acts on other orbitals than our DFT code's, gave the d states 1 to 9 points more of the valence edge, in one made the lowest empty state another band's, and moved the d states' centre up by up to 0.4 eV and the anion's p down by up to 0.6 in the five where those were compared, while another choice of orbitals often changes a share by 10 to 60% of itself."}, "notes": ["Our DFT code projects the states on free atoms' orbitals, made orthogonal by Löwdin's method, and our own script averages over energy, so counts and shares are approximate.", "A shell's centre is the mean energy of the middle 80% of its filled states, over all its element's atoms, and its marks are the means around their 10% and 90% points. Its count includes its share of the bonds, so a formally empty shell has one too.", "What a shell has below the lowest energy that is counted, as in the 2s bands of N, O and F, is left out, so its count can be short.", "Energies are from the valence-band top, and states are counted down to −12 eV, or −17 for Bi 6s. A shell may have gaps between its marks, so its centre is a mean and needn't be a level. Weight in a distant band can pull a mark far out, and the centre too.", "The U lowers the filled states of the shell that it acts on and raises the empty ones, so these figures depend on its size.", "The shares of the highest filled and the lowest empty state are means over any states that are degenerate with them. Those within 0.3 eV can differ, since a flatter band nearby can outweigh that state.", "The rest of the states lies in shells that aren't named, such as most elements' outer s, or in no orbital, as between the atoms. Most metals' empty p shells aren't projected on, so their neighbours' counts and shares take in part of that weight.", "The empty d shell of Sr is projected on for the shares, and not for the counts.", "The d shell of Sr is wide enough to take in part of the neighbours' states, so its weight in the filled states can be too high.", "These states are calculated without spin–orbit coupling, which would split Bi 6p.", "The remaining notes are on the crystal's structure and ground state.", "In our tests on oxides, the gap in r²SCAN with a U missed measured ones by 0.5 eV on average, and was about as often too wide as too narrow.", "r²SCAN+U can choose the wrong magnetic order, or give one to a crystal that really has none."], "structure": {"cell": {"a": 5.726, "b": 5.735, "c": 9.886, "beta": 125.24}, "sites": [["Sr", "4e", 0.2567, 0.0287, 0.7507], ["Bi", "2a", 0, 0, 0], ["Fe", "2d", 0.5, 0, 0.5], ["O", "4e", 0.1898, 0.013, 0.2559], ["O", "4e", 0.2571, 0.7122, 0.0349], ["O", "4e", 0.3237, 0.2223, 0.0354]], "relaxed_in": "r²SCAN+U (U = 2.5 eV on Fe)", "starting_structure": "a calculated one from the Alexandria database"}, "values": {"filled_shells": {"Bi 6s": {"electrons_per_atom": 1.0, "centre_eV": -9.46, "lower_mark_eV": -9.8, "upper_mark_eV": -6.3}, "Bi 6p": {"electrons_per_atom": 1.1, "centre_eV": -4.55, "lower_mark_eV": -6.1, "upper_mark_eV": -2.3}, "Fe 3d": {"electrons_per_atom": 5.6, "centre_eV": -5.92, "lower_mark_eV": -6.9, "upper_mark_eV": -2.1}, "O 2p": {"electrons_per_atom": 5.2, "centre_eV": -2.35, "lower_mark_eV": -5.2, "upper_mark_eV": -1.0}}, "shares_within_0.3_eV_of_the_valence_band_top_percent": {"O 2p": 79, "Fe 3d": 16, "Bi 6p": 1, "the rest": 4}, "shares_within_0.3_eV_of_the_conduction_band_bottom_percent": {"O 2p": 40, "Fe 3d": 26, "Bi 6s": 22, "the rest": 11}, "shares_of_the_highest_filled_state_percent": {"O 2p": 80, "Fe 3d": 16, "the rest": 3}, "shares_of_the_lowest_empty_state_percent": {"Fe 3d": 38, "O 2p": 35, "Bi 6s": 21, "the rest": 6}}, "ground_state": {"method": "r²SCAN+U", "program": "our DFT code", "energy_above_hull_meV_per_atom": 0, "magnetic_order": "antiferromagnetic"}, "run_times": {"this_property": ["Our DFT code, r²SCAN+U single point with density of states, 2 runs (20 atoms, 75 k-points, 700-point k-mesh for the density of states, spin-polarised): 2.0 to 2.4 min each on 16 vCPUs (AMD EPYC).", "Of these, the runs added for the analysis of the shells (methods run: r²SCAN+U) used 38 vCPU-minutes.", "Of these, the runs added for the analysis of the band edges (methods run: r²SCAN+U) used 32 vCPU-minutes.", "A calculation may also rest on runs that weren't added for it."]}}